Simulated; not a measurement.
{"series": "H2* + Cl* → HCl* + H* on Al₃Ta(110)", "what_changes": "the layer that covers the face", "about": "These values are gathered from the members' own records, and the series may have further members that aren't given here. A pair of members is compared in the methods that have both. The methods disagree on it if two put it in opposite orders, each by more than any stated margin, and it's otherwise too close to tell if one is within that margin. Signs are counted likewise. A percentage is null where the mean size is within the margin. Agreement between methods doesn't show that they're right.", "quantities": [{"quantity": "the top above the reactants, in eV", "methods_and_checks": ["Plane-wave PAW DFT. rev-vdW-DF2 made the structures and vibrations, from starts that learned potentials proposed, and r²SCAN+rVV10, optB88-vdW and RPBE are single points on those structures. optB88-vdW is close kin to rev-vdW-DF2, so their agreement shows little. RPBE has no dispersion, so it binds large fragments too weakly, to the slab and to each other. A star marks what is adsorbed. Energies are electronic, with no zero-point energy unless they say so. PET-MAD ran with D3 dispersion. A covered cell keeps its whole layer, and no barrier to getting through that is counted. Against 15 barriers of small molecules on Ru, Rh, Ir and NiAl, derived from measurements (three are those of functionals that match molecular beams, one of them RPBE), the mean absolute error was 0.41 eV (46% of the mean size) in rev-vdW-DF2, 0.50 (55%) in r²SCAN+rVV10, 0.35 (39%) in optB88-vdW and 0.16 (18%) in RPBE. On average rev-vdW-DF2 put the 7 from the gas 0.56 eV (77%) too low, the 5 splittings on the surface 0.29 eV (31%) too low and the 3 recombinations 0.28 eV (22%) too high. In rev-vdW-DF2, 29 differences between them of over 0.2 eV (0.87 on average) were 58% off, and 86% had the right sign. So rev-vdW-DF2 missed our pass mark (0.2 eV and 25%, with differences under 50% off and 85% right in sign). RPBE met it. Trends between faces are barely tested. No measured case had a halogen, a precursor or a large ligand, or was on Mo or a silicide. That check is of clean faces. Among spectators only two values were checked, water's binding among O on Ru and CO's barrier to burning among O on Rh (with 0.44 of a layer, against the measured 0.5), and the mean absolute error was 0.18 eV (20% of the mean size) in rev-vdW-DF2, 0.33 (37%) in r²SCAN+rVV10, 0.18 (21%) in optB88-vdW and 0.27 (30%) in RPBE. These are too few for a pass."], "members": [{"member": "none", "rev-vdW-DF2": 1.44, "r²SCAN+rVV10": 1.48, "optB88-vdW": 1.5, "RPBE": 1.46}, {"member": "Cl*, 12 in the cell, or 8.6 a nm²", "note": "Its own record lists doubts. ", "rev-vdW-DF2": 1.76, "r²SCAN+rVV10": 1.65, "optB88-vdW": 1.85, "RPBE": 1.96}], "agreement": {"margin": 0.05, "all methods but RPBE": {"on_each_member's_sign": {"agree": 2, "disagree": 0}, "on_each_pair's_order": {"agree": 1, "disagree": 0}}, "all methods": {"on_each_member's_sign": {"agree": 2, "disagree": 0}, "on_each_pair's_order": {"agree": 1, "disagree": 0}}, "r²SCAN+rVV10 against rev-vdW-DF2": {"on_each_member's_sign": {"agree": 2, "disagree": 0}, "on_each_pair's_order": {"agree": 1, "disagree": 0}, "mean_difference": -0.035, "mean_absolute_difference_as_percent_of_the_mean_size": 4.7, "mean_absolute_difference_in_changes_between_members_as_percent_of_their_mean_size": 46.9}, "optB88-vdW against rev-vdW-DF2": {"on_each_member's_sign": {"agree": 2, "disagree": 0}, "on_each_pair's_order": {"agree": 1, "disagree": 0}, "mean_difference": 0.075, "mean_absolute_difference_as_percent_of_the_mean_size": 4.7, "mean_absolute_difference_in_changes_between_members_as_percent_of_their_mean_size": 9.4}, "RPBE against rev-vdW-DF2": {"on_each_member's_sign": {"agree": 2, "disagree": 0}, "on_each_pair's_order": {"agree": 1, "disagree": 0}, "mean_difference": 0.11, "mean_absolute_difference_as_percent_of_the_mean_size": 6.9, "mean_absolute_difference_in_changes_between_members_as_percent_of_their_mean_size": 56.2}}}]}